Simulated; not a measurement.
{"material": "amorphous Si₇₆H₂₄ at 2.329 g/cm³", "nominal_atomic_percent": {"H": 24.0, "Si": 76.0}, "how_its_cells_were_made": "Learned potentials (NEPs) cooled 6 melts of about 118 atoms (starting temperature 1800 to 2100 K) at 4.3 to 270 K/ps, at the stated density. Of several coolings of each, the amorphous one of lowest energy was annealed by the learned potential PET-MAD. The amorphous ones were 4 from NEP89 and 2 from the NEP fitted to PBEsol. VASP, in r²SCAN+rVV10 without spin, then relaxed each glass's atoms at 0 K. Springs hindered gas molecules from forming while it was hot. The density is an input. So fast a quench leaves far more dangling bonds than a real film has, and the composition may really crystallise or unmix.", "cells": 6, "density": {"method": "It's an input.", "g_per_cm3": 2.33}, "pressure": {"method": "The static pressure at that density, in r²SCAN+rVV10 by our DFT code.", "known_error": "It was within 1.5 GPa of VASP's in 19 films. It depends on the quench, and isn't a prediction of a deposited film's stress.", "gpa": 6.2}, "thermal_conductivity": {"method": "Calculated by the harmonic theory of Allen and Feldman, in r²SCAN+rVV10 without spin, by our plane-wave PAW DFT code. That relaxed each cell's atoms again at its volume, to 0.003 eV/Å, and found its force constants by perturbation theory, at 500 eV and the k-point (¼, ¼, ¼). They were interpolated to 4×4×4 wavevectors. The long-ranged forces of the Born charges are left out in every cell, where the filled and empty levels at that k-point, which may be a defect's, lie within 0.5 eV, and the levels there are smeared by 0.05 eV. A mode's diffusivity sums its couplings to the others by the heat flux, and we gave that sum's delta function a Gaussian's standard deviation of 1.1 to 1.2 meV, which is four spacings of the lower half of the modes. The modes have Bose–Einstein statistics, and the structure is frozen at every temperature. Anharmonicity, the long free paths of sound waves, any electrons' heat and a film's interfaces are left out.", "known_error": "It failed its check, and can read far too low. For 17 films of silicon nitride, silicon and carbon at room temperature, it gave a median 0.7 of the measured value, and 0.4 to 1.0 for eight in ten. It told them apart no better than one constant does. Hydrogenated silicon came out at a third of the measured value, and a bulk diamond-like carbon at under a tenth. Three carbon films read 0.8 to 1.5 at room temperature, and 0.4 to 0.9 at 100 K.", "numerical_tests": "In tests on ten networks' cells, more k-points moved the value at 300 K by 1% or less, and the Born charges' forces by up to 3%. Twice the atoms raised silicon's by 11%. VASP's force constants, with our own sum, agreed within about 1% in one cell.", "cautions": ["Some of these results are doubtful; see the notes after them."], "at_300_k_w_per_m_k": 0.624, "its_standard_error_over_the_cells": 0.01, "by_cell_at_300_k_w_per_m_k": {"1": 0.626, "2": 0.574, "3": 0.669, "4": 0.616, "5": 0.612, "6": 0.645}, "thermal_diffusivity_at_300_k_mm2_per_s": 0.336, "by_temperature_w_per_m_k": {"100 K": 0.38, "150 K": 0.488, "200 K": 0.555, "250 K": 0.597, "300 K": 0.624, "400 K": 0.655, "500 K": 0.671, "600 K": 0.681}, "notes_on_the_results": {"cautions": ["In cell 3, some interpolated modes away from Γ are imaginary, and are left out.", "In cell 3, halving or doubling the Gaussian changes the value at 300 K by 12%.", "In every cell, halving or doubling the Gaussian changes the value at 100 K by 10 to 19%."]}}, "minimum_thermal_conductivity": {"method": "Cahill and Pohl's formula, for comparison, with the speeds of sound from Voigt's averages of VASP's r²SCAN+rVV10 elastic constants. For those a learned potential proposed how the ions follow a strain.", "known_error": "For 17 films, the value at 300 K was a median 0.75 of the measured one, and 0.55 to 1.5 for eight in ten. It told them apart no better than one constant does.", "longitudinal_and_transverse_speeds_km_per_s": [7.45, 4.12], "at_300_k_w_per_m_k": 1.1, "at_high_temperature_w_per_m_k": 1.4}, "thermodynamics": {"method": "Our harmonic sums over the same r²SCAN+rVV10 modes of our DFT code, at constant volume.", "known_error": "They weren't checked against measurements. They leave out anharmonicity, expansion, the glass transition and the configurational entropy.", "heat_capacity_j_per_g_k": {"100 K": 0.308, "150 K": 0.476, "200 K": 0.615, "250 K": 0.72, "300 K": 0.797, "400 K": 0.895, "500 K": 0.955, "600 K": 0.994}, "vibrational_entropy_at_300_k_j_per_k_and_mole_of_atoms": 17.1, "zero_point_energy_mev_per_atom": 95.5}, "vibrations": {"method": "Our sums over the same harmonic r²SCAN+rVV10 modes and Allen–Feldman diffusivities of our DFT code, with the cells pooled. A participation ratio is 1 where all atoms share a mode's energy equally.", "known_error": "They weren't checked against measurements. In four cells of various glasses, VASP's wavenumbers agreed within about 5 cm⁻¹ (root mean square). So small a cell describes the lowest band poorly, and overstates a localised mode's participation ratio.", "columns": ["per cent of the modes", "their mean diffusivity in mm²/s", "per cent of the conductivity at 300 K", "their mean participation ratio at Γ"], "by_wavenumber_per_cm": {"0 to 200": [27.5, 0.568, 65.3, 0.43], "200 to 400": [18.7, 0.335, 22.8, 0.34], "400 to 600": [34.5, 0.114, 11.3, 0.28], "600 to 800": [9.5, 0.034, 0.7, 0.06], "800 to 1000": [1.7, 0.004, 0.0, 0.02], "1200 to 1400": [0.1, 0.0, 0.0, 0.01], "1400 to 1600": [0.1, 0.0, 0.0, 0.01], "1600 to 1800": [0.1, 0.0, 0.0, 0.01], "1800 to 2000": [0.3, 0.0, 0.0, 0.01], "2000 to 2200": [5.7, 0.003, 0.0, 0.01], "2200 to 2400": [1.6, 0.003, 0.0, 0.01]}}, "run_times": ["r²SCAN+rVV10 relaxation, perturbation theory and Allen–Feldman sums in our DFT code, 6 runs (117 to 123 atoms): 1,318 to 1,691 s each on 16 vCPUs (AMD EPYC, Intel Xeon)."]}